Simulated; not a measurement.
{"formula": "NbNi9Ge2", "space_group": "P4/mmm", "property": "Bader charges", "method": {"name": "r²SCAN, with Bader's analysis of the density", "program": "our DFT code", "known_error": "In our tests on over 100 crystals, our DFT code's and VASP's mean charges of an element differed by 0.01 e in the median, and by about 0.3 e at most, in perchlorates, where our DFT code's match a calculation with all the electrons."}, "notes": ["Sites are numbered by element in the order of the structure's list, and are given only where an element's atoms differ by 0.05 e or more.", "A Bader charge is not an oxidation state: in a salt it's usually smaller, and in an alloy it also counts how the atoms share the space.", "Our own script averages the atoms' charges, and gives any maximum of the density on a bond between two like atoms of a non-metal or metalloid to those atoms.", "Electrons between the atoms, as in an electride, count as an atom's unless the density has a maximum there."], "values": {"mean_charges_e": {"Nb": 1.29, "Ni": -0.18, "Ge": 0.17}, "charges_of_unlike_sites_e": {"Ni1": -0.4, "Ni2": -0.07, "Ni3": -0.07, "Ni4": -0.23}, "mean_basin_volumes_Å3": {"Nb": 11.9, "Ni": 11.0, "Ge": 12.7}}, "structure": {"cell": {"a": 3.58, "c": 10.647}, "sites": [["Nb", "1a", 0, 0, 0], ["Ni", "1c", 0.5, 0.5, 0], ["Ni", "2e", 0, 0.5, 0.5], ["Ni", "2h", 0.5, 0.5, 0.3357], ["Ni", "4i", 0, 0.5, 0.1708], ["Ge", "2g", 0, 0, 0.3387]], "relaxed_in": "r²SCAN", "starting_structure": "a calculated one from the Alexandria database"}, "ground_state": {"method": "r²SCAN", "program": "our DFT code", "energy_above_hull_meV_per_atom": 9, "magnetic_order": "none"}, "run_times": {"this_property": ["Our DFT code, r²SCAN single point with Bader charges (12 atoms, 726 k-points): 78 s on 4 vCPUs (Intel Xeon)."]}}